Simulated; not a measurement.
{"series": "Core levels after adsorption of aromatic rings on bare cubic TaN(100), distorted", "what_changes": "the ring", "about": "These values are gathered from the members' own records, and the series may have further members that aren't given here. A pair of members is compared in the methods that have both. The methods disagree on it if two put it in opposite orders, each by more than any stated margin, and it's otherwise too close to tell if one is within that margin. Signs are counted likewise. A percentage is null where the mean size is within the margin. Agreement between methods doesn't show that they're right.", "quantities": [{"quantity": "C 1s binding energy from the Fermi level, in eV", "methods_and_checks": ["Plane-wave PAW DFT in VASP 6.6.1, as the difference of total energies with and without a core hole, corrected on a surface for the hole's periodic images. Each functional takes the same structure, which r²SCAN+rVV10 in our DFT code relaxed, mostly from a learned potential's proposal. Each element's binding energies are tied to one measured line, so the functionals' agreement on their size shows little, and it's their changes between members that test them. The runs have a frozen core, and on our test molecules r²SCAN's 2p shifts of Al, Si, P and S were on average 6 to 7% larger than all-electron PySCF's, by up to 0.6 eV, and some metals' were off by as large a share or more. A small shift whose initial- and final-state parts nearly cancel can be off by a larger one. A member with unlike atoms of an element gives the sort that its note names. Unless the quantity names an element, that atom can be of another element from one member to the next, as the one that binds comes first. Outside metals each face has its own zero, its vacuum level, so a change of binding energy between faces includes that of their potentials, and spectra wouldn't show it as it stands. Members can differ in their site and coverage, and their own records have the known errors."], "members": [{"member": "C6H6", "note": "1s of C in C6H6, bonded to H and 2 C, and to Ta of the surface; the mean of 2 at 284.19 and 4 at 284.62 in r²SCAN; its own record has a doubt; its sort is unchecked against measurements. Here the slab is probably too thin or too distorted, so Ta's lines may be off by 0.8 eV, which can be most of a shift, and others are less sure.", "r²SCAN": 284.47, "RPBE": 284.42, "PBEsol": 284.49}, {"member": "pyridine", "note": "1s of C in pyridine, bonded to H and 2 C, and to Ta of the surface; the mean of 1 at 284.28 and 2 at 284.60 in r²SCAN; its own record has a doubt; its sort is unchecked against measurements. Here the slab is probably too thin or too distorted, so Ta's lines may be off by 0.8 eV, which can be most of a shift, and others are less sure.", "r²SCAN": 284.49, "RPBE": 284.45, "PBEsol": 284.52}, {"member": "pyrrole", "note": "1s of C in pyrrole, bonded to H, C and N, and to Ta of the surface; its own record has a doubt; its sort is unchecked against measurements. Here the slab is probably too thin or too distorted, so Ta's lines may be off by 0.8 eV, which can be most of a shift, and others are less sure.", "r²SCAN": 284.99, "RPBE": 284.98, "PBEsol": 285.05}, {"member": "thiophene", "note": "1s of C in thiophene, bonded to H, C and S, and to Ta of the surface; its own record has a doubt; its sort is unchecked against measurements. Here the slab is probably too thin or too distorted, so Ta's lines may be off by 0.8 eV, which can be most of a shift, and others are less sure.", "r²SCAN": 284.65, "RPBE": 284.62, "PBEsol": 284.7}, {"member": "benzotriazole", "note": "1s of C in benzotriazole, bonded to N and 2 C; its own record has a doubt; its sort is unchecked against measurements. Here the slab is probably too thin or too distorted, so Ta's lines may be off by 0.8 eV, which can be most of a shift, and others are less sure.", "r²SCAN": 285.85, "RPBE": 285.73, "PBEsol": 285.82}], "agreement": {"margin": 0.1, "all methods": {"on_each_member's_sign": {"agree": 5, "disagree": 0}, "on_each_pair's_order": {"agree": 9, "disagree": 0, "too_close_to_tell": 1}}, "RPBE against r²SCAN": {"on_each_member's_sign": {"agree": 5, "disagree": 0}, "on_each_pair's_order": {"agree": 9, "disagree": 0, "too_close_to_tell": 1}, "mean_difference": -0.05, "mean_absolute_difference_as_percent_of_the_mean_size": 0.0, "mean_absolute_difference_in_changes_between_members_as_percent_of_their_mean_size": 7.4}, "PBEsol against r²SCAN": {"on_each_member's_sign": {"agree": 5, "disagree": 0}, "on_each_pair's_order": {"agree": 9, "disagree": 0, "too_close_to_tell": 1}, "mean_difference": 0.026, "mean_absolute_difference_as_percent_of_the_mean_size": 0.0, "mean_absolute_difference_in_changes_between_members_as_percent_of_their_mean_size": 6.4}}}, {"quantity": "shift of the named atom's line from the free molecule's, in eV", "methods_and_checks": ["Plane-wave PAW DFT in VASP 6.6.1, as the difference of total energies with and without a core hole, corrected on a surface for the hole's periodic images. Each functional takes the same structure, which r²SCAN+rVV10 in our DFT code relaxed, mostly from a learned potential's proposal. Each element's binding energies are tied to one measured line, so the functionals' agreement on their size shows little, and it's their changes between members that test them. The runs have a frozen core, and on our test molecules r²SCAN's 2p shifts of Al, Si, P and S were on average 6 to 7% larger than all-electron PySCF's, by up to 0.6 eV, and some metals' were off by as large a share or more. A small shift whose initial- and final-state parts nearly cancel can be off by a larger one. A member with unlike atoms of an element gives the sort that its note names. Unless the quantity names an element, that atom can be of another element from one member to the next, as the one that binds comes first. Outside metals each face has its own zero, its vacuum level, so a change of binding energy between faces includes that of their potentials, and spectra wouldn't show it as it stands. Members can differ in their site and coverage, and their own records have the known errors."], "members": [{"member": "C6H6", "note": "1s of C in C6H6, bonded to H and 2 C, and to Ta of the surface; the mean of 2 at -2.85 and 4 at -2.42 in r²SCAN; counted from free C6H6's C bonded to H and 2 C; its own record has a doubt; its sort is unchecked against measurements. Here the slab is probably too thin or too distorted, so Ta's lines may be off by 0.8 eV, which can be most of a shift, and others are less sure.", "r²SCAN": -2.56, "RPBE": -2.63, "PBEsol": -2.43}, {"member": "pyridine", "note": "1s of N in pyridine, bonded to 2 C, and to Ta of the surface; counted from free pyridine's N bonded to 2 C; its own record has a doubt; its sort is unchecked against measurements. Here the slab is probably too thin or too distorted, so Ta's lines may be off by 0.8 eV, which can be most of a shift, and others are less sure.", "r²SCAN": -2.96, "RPBE": -3.0, "PBEsol": -2.79}, {"member": "pyrrole", "note": "1s of N in pyrrole, bonded to H and 2 C, and to Ta of the surface; counted from free pyrrole's N bonded to H and 2 C; its own record has a doubt; its sort is unchecked against measurements. Here the slab is probably too thin or too distorted, so Ta's lines may be off by 0.8 eV, which can be most of a shift, and others are less sure.", "r²SCAN": -2.88, "RPBE": -2.9, "PBEsol": -2.67}, {"member": "thiophene", "note": "2p3/2 of S in thiophene, bonded to 2 C, and to Ta of the surface; counted from free thiophene's S bonded to 2 C; its own record has a doubt; its sort is unchecked against measurements. Here the slab is probably too thin or too distorted, so Ta's lines may be off by 0.8 eV, which can be most of a shift, and others are less sure.", "r²SCAN": -3.16, "RPBE": -3.2, "PBEsol": -2.99}, {"member": "benzotriazole", "note": "1s of N in benzotriazole, bonded to 2 N, and to Ta of the surface; counted from free benzotriazole's N bonded to 2 N; its own record has a doubt; its sort is unchecked against measurements. Here the slab is probably too thin or too distorted, so Ta's lines may be off by 0.8 eV, which can be most of a shift, and others are less sure.", "r²SCAN": -3.7, "RPBE": -3.66, "PBEsol": -3.42}], "agreement": {"margin": 0.1, "all methods": {"on_each_member's_sign": {"agree": 5, "disagree": 0}, "on_each_pair's_order": {"agree": 9, "disagree": 0, "too_close_to_tell": 1}}, "RPBE against r²SCAN": {"on_each_member's_sign": {"agree": 5, "disagree": 0}, "on_each_pair's_order": {"agree": 9, "disagree": 0, "too_close_to_tell": 1}, "mean_difference": -0.026, "mean_absolute_difference_as_percent_of_the_mean_size": 1.4, "mean_absolute_difference_in_changes_between_members_as_percent_of_their_mean_size": 9.4}, "PBEsol against r²SCAN": {"on_each_member's_sign": {"agree": 5, "disagree": 0}, "on_each_pair's_order": {"agree": 9, "disagree": 0, "too_close_to_tell": 1}, "mean_difference": 0.192, "mean_absolute_difference_as_percent_of_the_mean_size": 6.3, "mean_absolute_difference_in_changes_between_members_as_percent_of_their_mean_size": 13.3}}}, {"quantity": "shift from the substrate's own line, of a surface atom that the species has changed, in eV", "methods_and_checks": ["Plane-wave PAW DFT in VASP 6.6.1, as the difference of total energies with and without a core hole, corrected on a surface for the hole's periodic images. Each functional takes the same structure, which r²SCAN+rVV10 in our DFT code relaxed, mostly from a learned potential's proposal. Each element's binding energies are tied to one measured line, so the functionals' agreement on their size shows little, and it's their changes between members that test them. The runs have a frozen core, and on our test molecules r²SCAN's 2p shifts of Al, Si, P and S were on average 6 to 7% larger than all-electron PySCF's, by up to 0.6 eV, and some metals' were off by as large a share or more. A small shift whose initial- and final-state parts nearly cancel can be off by a larger one. A member with unlike atoms of an element gives the sort that its note names. Unless the quantity names an element, that atom can be of another element from one member to the next, as the one that binds comes first. Outside metals each face has its own zero, its vacuum level, so a change of binding energy between faces includes that of their potentials, and spectra wouldn't show it as it stands. Members can differ in their site and coverage, and their own records have the known errors."], "members": [{"member": "C6H6", "note": "4f7/2 of surface Ta bonded to 5 N, and to C of the species; its own record has a doubt; its sort is unchecked against measurements. Here the slab is probably too thin or too distorted, so Ta's lines may be off by 0.8 eV, which can be most of a shift, and others are less sure.", "r²SCAN": -0.19, "RPBE": -0.25, "PBEsol": -0.27}, {"member": "pyridine", "note": "4f7/2 of surface Ta bonded to 5 N, and to N of the species; its own record has a doubt; its sort is unchecked against measurements. Here the slab is probably too thin or too distorted, so Ta's lines may be off by 0.8 eV, which can be most of a shift, and others are less sure.", "r²SCAN": 0.0, "RPBE": -0.05, "PBEsol": -0.07}, {"member": "pyrrole", "note": "4f7/2 of surface Ta bonded to 5 N, and to N of the species; its own record has a doubt; its sort is unchecked against measurements. Here the slab is probably too thin or too distorted, so Ta's lines may be off by 0.8 eV, which can be most of a shift, and others are less sure.", "r²SCAN": -0.14, "RPBE": -0.18, "PBEsol": -0.2}, {"member": "thiophene", "note": "4f7/2 of surface Ta bonded to 5 N, and to C of the species; its own record has a doubt; its sort is unchecked against measurements. Here the slab is probably too thin or too distorted, so Ta's lines may be off by 0.8 eV, which can be most of a shift, and others are less sure.", "r²SCAN": -0.15, "RPBE": -0.21, "PBEsol": -0.23}, {"member": "benzotriazole", "note": "4f7/2 of surface Ta bonded to 5 N, and to N of the species; its own record has a doubt; its sort is unchecked against measurements. Here the slab is probably too thin or too distorted, so Ta's lines may be off by 0.8 eV, which can be most of a shift, and others are less sure.", "r²SCAN": -0.09, "RPBE": -0.14, "PBEsol": -0.16}], "agreement": {"margin": 0.1, "all methods": {"on_each_member's_sign": {"agree": 3, "disagree": 0, "too_close_to_tell": 2}, "on_each_pair's_order": {"agree": 3, "disagree": 0, "too_close_to_tell": 7}}, "RPBE against r²SCAN": {"on_each_member's_sign": {"agree": 3, "disagree": 0, "too_close_to_tell": 2}, "on_each_pair's_order": {"agree": 3, "disagree": 0, "too_close_to_tell": 7}, "mean_difference": -0.052, "mean_absolute_difference_as_percent_of_the_mean_size": 45.6, "mean_absolute_difference_in_changes_between_members_as_percent_of_their_mean_size": null}, "PBEsol against r²SCAN": {"on_each_member's_sign": {"agree": 3, "disagree": 0, "too_close_to_tell": 2}, "on_each_pair's_order": {"agree": 3, "disagree": 0, "too_close_to_tell": 7}, "mean_difference": -0.072, "mean_absolute_difference_as_percent_of_the_mean_size": 63.2, "mean_absolute_difference_in_changes_between_members_as_percent_of_their_mean_size": null}}}, {"quantity": "N 1s binding energy from the Fermi level, in eV", "methods_and_checks": ["Plane-wave PAW DFT in VASP 6.6.1, as the difference of total energies with and without a core hole, corrected on a surface for the hole's periodic images. Each functional takes the same structure, which r²SCAN+rVV10 in our DFT code relaxed, mostly from a learned potential's proposal. Each element's binding energies are tied to one measured line, so the functionals' agreement on their size shows little, and it's their changes between members that test them. The runs have a frozen core, and on our test molecules r²SCAN's 2p shifts of Al, Si, P and S were on average 6 to 7% larger than all-electron PySCF's, by up to 0.6 eV, and some metals' were off by as large a share or more. A small shift whose initial- and final-state parts nearly cancel can be off by a larger one. A member with unlike atoms of an element gives the sort that its note names. Unless the quantity names an element, that atom can be of another element from one member to the next, as the one that binds comes first. Outside metals each face has its own zero, its vacuum level, so a change of binding energy between faces includes that of their potentials, and spectra wouldn't show it as it stands. Members can differ in their site and coverage, and their own records have the known errors."], "members": [{"member": "pyridine", "note": "1s of N in pyridine, bonded to 2 C, and to Ta of the surface; its own record has a doubt; its sort is unchecked against measurements. Here the slab is probably too thin or too distorted, so Ta's lines may be off by 0.8 eV, which can be most of a shift, and others are less sure.", "r²SCAN": 398.34, "RPBE": 398.3, "PBEsol": 398.4}, {"member": "pyrrole", "note": "1s of N in pyrrole, bonded to H and 2 C, and to Ta of the surface; its own record has a doubt; its sort is unchecked against measurements. Here the slab is probably too thin or too distorted, so Ta's lines may be off by 0.8 eV, which can be most of a shift, and others are less sure.", "r²SCAN": 400.01, "RPBE": 400.0, "PBEsol": 400.08}, {"member": "benzotriazole", "note": "1s of N in benzotriazole, bonded to 2 N, and to Ta of the surface; its own record has a doubt; its sort is unchecked against measurements. Here the slab is probably too thin or too distorted, so Ta's lines may be off by 0.8 eV, which can be most of a shift, and others are less sure.", "r²SCAN": 399.18, "RPBE": 399.16, "PBEsol": 399.31}], "agreement": {"margin": 0.1, "all methods": {"on_each_member's_sign": {"agree": 3, "disagree": 0}, "on_each_pair's_order": {"agree": 3, "disagree": 0}}, "RPBE against r²SCAN": {"on_each_member's_sign": {"agree": 3, "disagree": 0}, "on_each_pair's_order": {"agree": 3, "disagree": 0}, "mean_difference": -0.0233, "mean_absolute_difference_as_percent_of_the_mean_size": 0.0, "mean_absolute_difference_in_changes_between_members_as_percent_of_their_mean_size": 1.8}, "PBEsol against r²SCAN": {"on_each_member's_sign": {"agree": 3, "disagree": 0}, "on_each_pair's_order": {"agree": 3, "disagree": 0}, "mean_difference": 0.0867, "mean_absolute_difference_as_percent_of_the_mean_size": 0.0, "mean_absolute_difference_in_changes_between_members_as_percent_of_their_mean_size": 4.2}}}]}